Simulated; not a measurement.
{"formula": "TiSn2O4", "space_group": "P4_2/mbc", "property": "vacancy", "of": {"defect": "Ti vacancy", "charge": 0}, "method": {"name": "r²SCAN supercell, relaxed in a fixed cell", "program": "dft", "known_error": "In 25 pure metals the vacancy's energy was 0.3 eV from the measured one on average and up to 1.1 eV off, and five vacancies other than O's in compounds with a gap were 0.2 to 1.1 eV too low; no alloy or metallic compound was checked, and of magnetic compounds only two oxides, whose O vacancies were 0.3 and 0.9 eV too high."}, "notes": ["Only the neutral defect was calculated, though in a crystal with a gap a charged one may cost less.", "The values leave out spin–orbit coupling.", "The remaining notes are on the crystal's structure and ground state.", "The gap in r²SCAN is typically 20 to 30% too narrow, by our tests."], "values": {"formation_energy_with_its_atom_put_in_its_element_eV": null, "element_as": null, "change_of_net_moment_muB": null}, "structure": {"cell": {"a": 8.535, "c": 5.922}, "sites": [["Ti", "4d", 0, 0.5, 0.25], ["Sn", "8h", 0.148, 0.1633, 0], ["O", "8g", 0.3366, 0.8366, 0.25], ["O", "8h", 0.0979, 0.6191, 0]], "relaxed_in": "r²SCAN", "starting_structure": "a calculated one from the Materials Project"}, "ground_state": {"method": "r²SCAN", "program": "dft", "energy_above_hull_meV_per_atom": 23, "magnetic_order": "none"}, "notes_on_the_results": {"notes": ["Its energy isn't settled. Of the 53 atoms over 5.0 Å away, it moves 1 by more than the 0.5 Å that is allowed. The largest such move is O's 0.51 Å, so the supercell may be too small for it, or the crystal unstable. In a supercell of 84 atoms that repeats every 10.4 Å, the calculation gave 8.73 eV for the vacancy, against ω-Ti (space group P6/mmm, lower in r²SCAN than its usual form). A lone vacancy's energy in this crystal may be very different, so nothing here counts as a value. A learned potential (PET-OMat) gave DFT its first guess. Six further starting structures for DFT had a new bond or two between the vacancy's anions. Those gave no clearly lower form."]}, "run_times": {"this_property": ["The learned potential PET-OMat, relaxations of a supercell with a vacancy (83 atoms, 1 defect position): 91 s on 16 vCPUs (AMD EPYC).", "r²SCAN relaxation in a fixed cell, 13 runs (9 k-points): from 71 s (83 atoms, 7 steps) to 4.7 min (83 atoms, 27 steps) on 16 vCPUs, summing to 30 min.", "r²SCAN single point, 21 runs (83 atoms): from 29 s (9 k-points) to 88 s (9 k-points, spin-polarised) on 16 vCPUs (AMD EPYC), summing to 25 min.", "r²SCAN single point, 2 runs (28 atoms): 17 s (27 k-points) and 24 s (48 k-points) on 4 vCPUs (AMD EPYC).", "Together these used 15 vCPU-hours.", "Its runs, timed or not, include those on the perfect crystal, but not any shared ones behind its element's energy."]}}